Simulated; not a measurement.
{"formula": "YAgNpS4", "space_group": "Imma", "property": "relaxed structure and formation energy", "method": {"name": "r²SCAN+rVV10", "program": "dft", "known_error": "On compounds of Pa to Cm in our tests, with or without rVV10, it missed over 50 measured formation enthalpies by 0.07 to 0.08 eV per atom and 147 volumes by 2.2% on average."}, "notes": ["A learned potential took the relaxation's first steps, and DFT finished it. No distortion of lower symmetry was looked for, except any that an order of spins or orbitals brings, so the crystal may be unstable against one.", "In our tests the cohesive energies of 22 transition metals missed by 0.4 eV per atom on average, and a compound carries its elements' errors in proportion.", "In our tests the cohesive energies of Th to Cm missed by up to 1 eV per atom.", "A label such as S1 counts that element's sites, in the structure's order.", "A partly filled 5f shell has several states in r²SCAN, and a calculation can end in one that is up to 0.1 eV per atom above the lowest, with another gap and another ranking of the magnetic orders.", "The moments on neptunium are the spins alone, without the orbital moment, which opposes the spin and is usually as large or larger. The real moments on neptunium, and their order, may be quite different, or they may vanish.", "Neptunium has no stable isotope, so this crystal is radioactive.", "r²SCAN+rVV10 can choose the wrong magnetic order, or give one to a crystal that really has none."], "values": {"formation_energy_eV_per_atom": -1.66, "cohesive_energy_eV_per_atom": 5.19, "band_gap_eV": 1.11, "gap_is_direct": true, "least_direct_gap_eV": 1.11, "density_g_per_cm3": 5.31, "volume_Å3_per_atom": 25.1, "magnetic_order": "antiferromagnetic", "kind_of_order_is_decided_in_this_method": true, "net_moment_μB_per_formula_unit": 0.0, "dimensions_of_bonding": 3, "is_polar": false, "nearest_neighbours_Å": {"Ag–S": 2.56, "Np–S": 2.68, "Y–S": 2.72}, "neighbours": {"Ag": "4 S (2 at 2.56 and 2 at 2.59 Å) [AgS₄ tetrahedron]", "Y": "6 S (4 at 2.72 and 2 at 2.74 Å) [YS₆ octahedron, angles 86 to 94°]", "Np": "6 S (2 at 2.68 and 4 at 2.72 Å) [NpS₆ octahedron, angles 85 to 95°]", "S1": "1 Ag at 2.56 Å, 1 Np at 2.68 Å and 2 Y at 2.72 Å", "S2": "1 Ag at 2.59 Å, 2 Np at 2.72 Å and 1 Y at 2.74 Å"}, "shortest_distances_of_other_pairs_Å": {"Y–Y": 3.93, "Y–Np": 3.95}}, "structure": {"cell": {"a": 7.851, "b": 8.039, "c": 11.134}, "sites": [["Ag", "4e", 0, 0.25, 0.632], ["Y", "4c", 0.25, 0.25, 0.25], ["Np", "4a", 0, 0, 0], ["S", "8h", 0, 0.0153, 0.2403], ["S", "8i", 0.2332, 0.25, 0.0044]], "relaxed_in": "r²SCAN+rVV10", "before_relaxation": {"source": "a calculated one from the Alexandria database", "space_group": "Imma", "cell": {"a": 7.908, "b": 8.044, "c": 11.207}, "sites": [["Ag", "4e", 0, 0.25, 0.6297], ["Y", "4c", 0.25, 0.25, 0.25], ["Np", "4a", 0, 0, 0], ["S", "8h", 0, 0.0147, 0.2388], ["S", "8i", 0.2291, 0.25, 0.0047]]}}, "notes_on_the_results": {"notes": ["Through its 4 S, Ag shares corners with 6 Y and 6 Np. Through its 6 S, Y shares edges with 2 Y and 4 Np, and corners with 6 Ag. Through its 6 S, Np shares edges with 4 Y and 2 Np, and corners with 6 Ag.", "The formation energy is relative to fcc Ag, hcp Y (ferromagnetic in r²SCAN+rVV10, unlike the real metal; the moments lower that metal by about 40 meV per Y atom), α-Np and orthorhombic S₈.", "No energy above the hull was calculated in this method.", "Its gap is called direct or indirect in the zone of the magnetic cell, which is twice as large as the crystal's primitive cell and folds its bands. r²SCAN puts the filled 5f levels of neptunium too high and the empty ones too low, so the real gap may be much wider than r²SCAN's.", "The f electrons can settle in several states here, and a plain start needn't reach the lowest. So after a first relaxation and search of the magnetic orders, the DFT code searched for it, on coarse settings and with no symmetry imposed. The r²SCAN+rVV10 structure and order were then found again, starting from that search's orbitals. A lower state may still exist, as in a larger cell. Each search of the orbitals was also tried with a negligible U, of 10⁻⁶ eV, which can change where it ends. The crystal isn't compared with competing phases, since their orbitals weren't searched in that way. The ground state wasn't run with spin–orbit coupling."]}, "run_times": {"relaxation_and_ground_state": ["The learned potential PET-OMat, first guess at the structure, which DFT may not use (14 atoms): 9 s on 4 vCPUs (Intel Xeon).", "r²SCAN+rVV10 single point, 24 runs: from 23 s (14 atoms, 16 k-points, light settings) to 13 min (28 atoms, 64 k-points, spin-polarised) on 4 vCPUs (Intel Xeon), summing to 75 min.", "r²SCAN+rVV10 single point, 7 runs (spin-polarised): from 19 s (28 atoms, 16 k-points, light settings) to 6.1 min (28 atoms, 72 k-points) on 16 vCPUs, summing to 17 min.", "r²SCAN+rVV10 relaxation, 2 runs (14 atoms, spin-polarised): 62 s (3×3×3 k-mesh, 5 steps) and 2.6 min (5×5×5 k-mesh, 6 steps) on 16 vCPUs.", "r²SCAN+rVV10 relaxation (14 atoms, 3×3×3 k-mesh, spin-polarised, 2 steps): 4.2 min on 4 vCPUs (Intel Xeon).", "r²SCAN+rVV10 search for the lowest filling of the orbitals, 6 runs (spin-polarised, light settings): from 40 s (14 atoms, 2×2×2 k-mesh) to 4.7 min (28 atoms, 4 k-points) on 4 vCPUs (Intel Xeon), summing to 13 min.", "r²SCAN+rVV10 single point with band energies (28 atoms, 64 k-points, bands at 60 k-points, spin-polarised): 6.9 min on 16 vCPUs (Intel Xeon).", "r²SCAN+rVV10 single point with band energies (28 atoms, 64 k-points, bands at 19 k-points, spin-polarised): 10 min on 4 vCPUs (Intel Xeon).", "Together these used 14 vCPU-hours."]}}